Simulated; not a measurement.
{"formula": "AgB2O4", "space_group": "I-42d", "property": "electric field gradients and quadrupole couplings", "method": {"name": "r²SCAN", "program": "dft", "known_error": "In our tests on 74 crystals, none a known magnet or with a U, 83 quadrupole couplings lay typically 10% from the measured ones, but small ones can be far off, and in four salts with nearly degenerate d orbitals Fe's Mössbauer splittings were mostly 1.6 to 3 times too large."}, "notes": ["The gradients are for atoms at rest. Vzz is the tensor's principal value of largest size. A coupling is the size of eQVzz/h, for the isotope's tabulated quadrupole moment Q (Stone, IAEA, INDC(NDS)-0833, 2021). A site's number counts its element's sites in the structure's order.", "The remaining notes are on the crystal's structure and ground state.", "r²SCAN can choose the wrong magnetic order, or give one to a crystal that really has none."], "caution": "Some of these results are doubtful; see the notes after them.", "structure": {"cell": {"a": 11.909, "c": 5.828}, "sites": [["Ag", "4a", 0, 0, 0], ["Ag", "8d", 0.4194, 0.25, 0.125], ["B", "8d", 0.9997, 0.25, 0.125], ["B", "16e", 0.1492, 0.6851, 0.4451], ["O", "8d", 0.2448, 0.25, 0.125], ["O", "8d", 0.5944, 0.25, 0.125], ["O", "16e", 0.0694, 0.6685, 0.2531], ["O", "16e", 0.0724, 0.1821, 0.2794]], "relaxed_in": "r²SCAN", "starting_structure": "a guess, made by putting other elements into another crystal's structure, and relaxing or resizing it with learned potentials"}, "values": {"sites": {"Ag1": {"Vzz_1e21_V_per_m2": 0.166, "asymmetry": 0.0}, "Ag2": {"Vzz_1e21_V_per_m2": -3.59, "asymmetry": 0.69}, "B1": {"Vzz_1e21_V_per_m2": -0.161, "asymmetry": 0.55, "Vzz_axis": "at right angles to c", "isotope": "11B", "quadrupole_coupling_size_MHz": 0.158, "highest_NQR_line_MHz": 0.083}, "B2": {"Vzz_1e21_V_per_m2": -0.117, "asymmetry": 0.82, "Vzz_axis": "at 41° to its shortest bond (to O)", "isotope": "11B", "quadrupole_coupling_size_MHz": 0.115, "highest_NQR_line_MHz": 0.063}, "O1": {"Vzz_1e21_V_per_m2": -11.9, "asymmetry": 0.25, "isotope": "17O", "quadrupole_coupling_size_MHz": 7.38, "highest_NQR_line_MHz": 2.19}, "O2": {"Vzz_1e21_V_per_m2": -10.9, "asymmetry": 0.43, "isotope": "17O", "quadrupole_coupling_size_MHz": 6.77, "highest_NQR_line_MHz": 1.96}, "O3": {"Vzz_1e21_V_per_m2": -10.7, "asymmetry": 0.47, "isotope": "17O", "quadrupole_coupling_size_MHz": 6.6, "highest_NQR_line_MHz": 1.9}, "O4": {"Vzz_1e21_V_per_m2": -9.17, "asymmetry": 0.48, "isotope": "17O", "quadrupole_coupling_size_MHz": 5.68, "highest_NQR_line_MHz": 1.64}}}, "ground_state": {"method": "r²SCAN", "program": "dft", "energy_above_hull_meV_per_atom": 0, "magnetic_order": "ferrimagnetic", "kind_of_order_is_decided_in_this_method": false}, "notes_on_the_results": {"notes": ["By Löwdin's projections, B1's p orbital along the axis of Vzz holds 0.59 electrons, and the two across it 0.59 each on average; B2's p orbital along the axis of Vzz holds 0.59 electrons, and the two across it 0.59 each on average. These counts move charge from anions to cations, so they compare only between sites with like neighbours, and to about 0.03 electron. In our tests an imbalance of under 0.2 electron followed the gradient poorly.", "The gradients are those of the magnetic state, whose order, uneven filling of the orbitals or slight distortion can give a site a gradient or an asymmetry that the structure's symmetry forbids. Where it makes a site's atoms differ, the largest is given. Vzz runs from +0.05 to +0.17 at Ag1. An NQR line leaves out the hyperfine field of that order, which would split it.", "Where the asymmetry is near 1, Vzz's sign and axis say little.", "The remaining notes are on the crystal's structure and ground state.", "The magnetic order is undecided, since the lowest states are too close to rank with confidence.", "Without a U, the gap in r²SCAN of a compound with moments on an open d shell can be several times too narrow."]}, "run_times": {"this_property": ["r²SCAN single point with electric field gradients (42 atoms, 160 k-points, spin-polarised): 75 s on 16 vCPUs (AMD EPYC).", "r²SCAN single point (42 atoms, 160 k-points, spin-polarised): 1.9 min on 16 vCPUs (AMD EPYC).", "Together these used 50 vCPU-minutes."]}}